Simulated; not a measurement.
{"formula": "Ni2RuPtAl4", "space_group": "R-3m", "property": "plasma frequency and Fermi velocity", "method": {"name": "r²SCAN", "program": "The DFT code and BoltzTraP2 26.3.1", "known_error": "In our tests on 28 metals, its plasma frequencies missed the measured ones by 13% in the median and were mostly too high, most of all in the magnets Fe and FeSn, at 1.7 and 2.6 times the measured."}, "notes": ["BoltzTraP2 interpolated the bands from 4336 irreducible k-points. The sums over the Fermi surface are at 300 K, without spin–orbit coupling. The plasma frequency is Drude's, unscreened. All electrons are taken to have one mean free path λ, which isn't calculated. Correlations that make electrons heavier are left out."], "caution": "The crystal's structure or ground state is in some doubt; see the notes after the results.", "structure": {"cell": {"a": 4.162, "c": 20.613}, "sites": [["Ni", "6c", 0, 0, 0.2525], ["Ru", "3a", 0, 0, 0], ["Pt", "3b", 0, 0, 0.5], ["Al", "6c", 0, 0, 0.1225], ["Al", "6c", 0, 0, 0.3737]], "relaxed_in": "r²SCAN", "starting_structure": "a calculated one from the Alexandria database"}, "values": {"plasma_frequency_eV": 5.05, "rms_fermi_velocity_1e5_m_per_s": 4.37, "resistivity_times_mean_free_path_1e-16_ohm_m2": 11.2, "lowest_plasma_frequency_eV": 4.71, "highest_plasma_frequency_eV": 5.21, "resistivity_times_mean_free_path_along_best_axis_1e-16_ohm_m2": 10.1, "resistivity_times_mean_free_path_along_worst_axis_1e-16_ohm_m2": 14.2}, "ground_state": {"method": "r²SCAN", "program": "dft", "energy_above_hull_meV_per_atom": 70, "magnetic_order": "none", "kind_of_order_is_decided_in_this_method": false}, "notes_on_the_results": {"notes": ["The plasma frequency is 5.21 eV in the ab plane and 4.71 along c, with a root mean square of 5.05. On their own k-mesh, these sums have 0.66 states per eV and atom at the Fermi level.", "The resistivity times λ is 10.1 × 10⁻¹⁶ Ω m² in the ab plane and 14.2 along c, with a harmonic mean of 11.2.", "The remaining notes are on the crystal's structure and ground state.", "The magnetic order is undecided, since the lowest states are too close to rank with confidence."]}, "run_times": {"this_property": ["r²SCAN single point with band energies, 2 runs (8 atoms, 500 k-points): 19 s (bands at 213 k-points) and 20 s (bands at 98 k-points) on 4 vCPUs (Intel Xeon).", "r²SCAN single point with band energies, 9 runs (8 atoms, 500 k-points): from 6 s (bands at 320 k-points) to 14 s (bands at 1,445 k-points) on 16 vCPUs, summing to 91 s.", "BoltzTraP2, band interpolation and Boltzmann transport, 4 runs (8 atoms): from 11 s (5 bands, 512 irreducible k-points) to 22 s (5 bands, 1,513 irreducible k-points) on 4 vCPUs (AMD EPYC), summing to 58 s.", "BoltzTraP2, band interpolation and Boltzmann transport (8 atoms, 5 bands, 4,336 irreducible k-points): 90 s on 32 vCPUs (AMD EPYC).", "Together these used 79 vCPU-minutes."]}}